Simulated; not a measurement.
{"formula": "BaLaSe2", "space_group": "P6_3/mmc", "property": "optical response and colour of a metal", "method": {"name": "r²SCAN+rVV10", "program": "dft", "known_error": "In our tests on 21 metals, its reflectance near 633 nm missed the measured one by 4 percentage points in the median, but by 19 to 28 in copper, TiN and AuAl₂, and in an earlier test by 38 in VN."}, "notes": ["The spectrum is that of independent particles, without local fields or spin–orbit coupling. The free electrons' damping isn't calculated, but taken as 0.1 eV. The transitions between bands are smeared by 0.1 eV, and their lifetimes, which would smooth peaks and dips, are left out.", "A reflectance is a flat surface's at normal incidence, and the colour is that of its mirror reflection in daylight. They and ε are means over polarisations. The film is free-standing and has that mean ε, and the sunlight is AM1.5G. The sphere is far smaller than the wavelength, and a value for a range is a mean over photon energy. The dip is the lowest clear local minimum from 390 to 750 nm, and its place is only rough.", "r²SCAN+rVV10 misplaces the f levels of La, so the transitions from or to them are unreliable.", "The lowest plasmon is taken as the first energy at which ε₁ rises through zero with an ε₂ under 2, or under 5 if that zero is sharp. The strongest peak of energy loss can lie far higher."], "caution": "The crystal's structure or ground state is in some doubt; see the notes after the results.", "values": {"unscreened_plasma_energy_of_free_electrons_eV": 3.3, "least_unscreened_plasma_energy_over_polarisations_eV": 3.19, "polarisation_of_plasmon_and_onset": "none, as they are those of the mean ε", "lowest_plasmon_eV": 1.57, "interband_onset_eV": null, "width_of_clear_window_above_plasmon_eV": 0.0, "reflectance_percent": {"450 nm": 12, "550 nm": 10, "633 nm": 12, "650 nm": 13}, "permittivity_at_633_nm": {"ε1": 1.7, "ε2": 2.1}, "dip_in_reflectance": {"wavelength_nm": 580, "reflectance_percent": 10}, "interband_ε2": {"0.5 eV": 18, "0.75 eV": 5.9, "1 eV": 3.1, "1.25 eV": 3.1, "1.5 eV": 1.9, "2 eV": 1.9, "3 eV": 0.55, "5 eV": 5.6}, "colour_CIELAB": {"L*": 38, "a*": 4, "b*": -4, "C*": 6}, "sunlight_absorbed_by_an_opaque_piece_percent": 67, "daylight_through_a_10_nm_film_percent": 83, "width_of_hyperbolic_range_eV": 0.0, "absorption_of_a_small_sphere_in_water_um2_per_um3": {"400 to 700 nm": 8.1, "700 to 1350 nm": 25}, "mean_interband_ε2_from_800_to_2500_nm": 5.2}, "structure": {"cell": {"a": 4.387, "c": 15.082}, "sites": [["Ba", "2c", "1/3", "2/3", 0.25], ["La", "2a", 0, 0, 0], ["Se", "4f", "1/3", "2/3", 0.6134]], "relaxed_in": "r²SCAN+rVV10", "starting_structure": "a calculated one from the Alexandria database"}, "ground_state": {"method": "r²SCAN+rVV10", "program": "dft", "energy_above_hull_meV_per_atom": 50, "magnetic_order": "none"}, "notes_on_the_results": {"notes": ["The free electrons' plasma energy is 3.30 eV (3.2 across c and 3.5 along c). With the transitions between bands, the lowest plasmon lies at 1.57 eV, where the mean ε₁ rises through zero and ε₂, with the free electrons' part, is 1.9. By axis, the lowest plasmons are: 1.57 eV across c and 1.56 eV along c.", "Up to 8 eV, the mean ε₂ of the transitions between bands has a local peak of 9.3 at 6.9 eV. It is already over 1 at 0.3 eV, the lowest energy that is looked at, so no onset is given. But it falls under 1 higher up. Counting only energies below 5 eV, it stays there longest from 2.64 eV, and that stretch ends at 3.31 eV. It is over 1 at the plasmon, so no clear window, in which it would stay under 1, opens there.", "At 633 nm, depending on the polarisation, it reflects 13% across c and 9% along c, a contrast of 5 points by the unrounded values.", "Between 0.5 and 5 eV, a small sphere of it in water absorbs with its most prominent peak at 1.27 eV, where its cross-section for each volume is 40 μm² per μm³ and ε is −3.0 + 2.1i for the polarisation that absorbs most. The sphere's plasmon needs ε₁ near −3.5 and a small ε₂.", "From 6.89 eV to 7.02 eV, ε₁ is negative for one polarisation and positive for another. But to count as hyperbolic it has to be larger in size than ε₂ in both, and no such range is 0.05 eV wide. Within that stretch it comes nearest at 6.95 eV, where ε is −0.77 + 8.8i across c and 0.76 + 9.3i along c.", "The remaining notes are on the crystal's structure and ground state.", "Another structure of this formula, one from Alexandria in space group R-3m, lies 22 meV per atom below the crystal."]}, "run_times": {"this_property": ["r²SCAN+rVV10 single point with independent-particle optics (8 atoms, 300 k-points, 156 bands, k·p interpolation between the k-points): 3.0 min on 4 vCPUs (Intel Xeon)."]}}